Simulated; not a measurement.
{"series": "dissociative adsorption, as the site changes (reaction: AsH₃(g) → AsH₂* + H*; crystal: InAs; face: (001)-β2(2×4); cover of the other sites: none)", "what_changes": "the site", "about": "These values are gathered from the members' own records, and the series may have further members that aren't given here. A pair of members is compared in the methods that have both. The methods disagree on it if two put it in opposite orders, each by more than any stated margin, and it's otherwise too close to tell if one is within that margin. Signs are counted likewise. A percentage is null where the mean size is within the margin. Agreement between methods doesn't show that they're right.", "quantities": [{"quantity": "the barrier from the lowest earlier minimum on the surface to the saddle, in eV"}, {"quantity": "the largest rise on the whole way from the reactants to the products, any desorption included, in eV"}, {"quantity": "the saddle's energy from the gas, in eV", "methods_and_checks": ["Plane-wave PAW DFT on slabs in the DFT code, with no zero-point terms. A learned potential proposed the structures, r²SCAN+rVV10 converged them, and any other method is a single point on those. This sort of step missed our check against measurements. Against 3 measured activation energies of hydrides' and HCl's sticking on Si(001) and Ge(001), with zero-point terms added and the lowest of our mechanisms for each, r²SCAN+rVV10 was off by 0.33 eV on average (98% of their mean size), and too low in each. On the same structures the error was 0.26 eV (77%) in HSE06-D3(BJ), 0.21 eV (62%) in rev-vdW-DF2, 0.19 eV (57%) in RPBE. An apparent activation energy of sticking is only a rough measure of the saddle's energy from the gas. RPBE has no dispersion term, so can put a state that dispersion binds, as it does a large adsorbed molecule, far too high. The methods' agreement is therefore also counted without it."], "members": [{"member": "at a threefold atom at the trench's edge and the dimer atom that it bears (bare In and bare As)", "r²SCAN+rVV10": 0.44, "HSE06-D3(BJ)": 0.35, "rev-vdW-DF2": 0.55, "RPBE": 0.93}, {"member": "at the two atoms of one dimer (bare As and bare As)", "note": "Its own record lists a doubt. Its barrier is out of a deeper well, in which a bond has already changed. ", "r²SCAN+rVV10": 0.63, "HSE06-D3(BJ)": 0.55, "rev-vdW-DF2": 0.69, "RPBE": 1.11}], "agreement": {"margin": 0.03, "all methods but RPBE": {"on_each_member's_sign": {"agree": 2, "disagree": 0}, "on_each_pair's_order": {"agree": 1, "disagree": 0}}, "all methods": {"on_each_member's_sign": {"agree": 2, "disagree": 0}, "on_each_pair's_order": {"agree": 1, "disagree": 0}}, "HSE06-D3(BJ) against r²SCAN+rVV10": {"on_each_member's_sign": {"agree": 2, "disagree": 0}, "on_each_pair's_order": {"agree": 1, "disagree": 0}, "mean_difference": -0.085, "mean_absolute_difference_as_percent_of_the_mean_size": 15.9, "mean_absolute_difference_in_changes_between_members_as_percent_of_their_mean_size": 5.3}, "rev-vdW-DF2 against r²SCAN+rVV10": {"on_each_member's_sign": {"agree": 2, "disagree": 0}, "on_each_pair's_order": {"agree": 1, "disagree": 0}, "mean_difference": 0.085, "mean_absolute_difference_as_percent_of_the_mean_size": 15.9, "mean_absolute_difference_in_changes_between_members_as_percent_of_their_mean_size": 26.3}, "RPBE against r²SCAN+rVV10": {"on_each_member's_sign": {"agree": 2, "disagree": 0}, "on_each_pair's_order": {"agree": 1, "disagree": 0}, "mean_difference": 0.485, "mean_absolute_difference_as_percent_of_the_mean_size": 90.7, "mean_absolute_difference_in_changes_between_members_as_percent_of_their_mean_size": 5.3}}}, {"quantity": "the adsorption energy, in eV", "methods_and_checks": ["Plane-wave PAW DFT on slabs in the DFT code, with no zero-point terms. A learned potential proposed the structures, r²SCAN+rVV10 converged them, and any other method is a single point on those. This sort of step missed our check against measurements. Against 3 measured activation energies of hydrides' and HCl's sticking on Si(001) and Ge(001), with zero-point terms added and the lowest of our mechanisms for each, r²SCAN+rVV10 was off by 0.33 eV on average (98% of their mean size), and too low in each. On the same structures the error was 0.26 eV (77%) in HSE06-D3(BJ), 0.21 eV (62%) in rev-vdW-DF2, 0.19 eV (57%) in RPBE. An apparent activation energy of sticking is only a rough measure of the saddle's energy from the gas. RPBE has no dispersion term, so can put a state that dispersion binds, as it does a large adsorbed molecule, far too high. The methods' agreement is therefore also counted without it."], "members": [{"member": "at a threefold atom at the trench's edge and the dimer atom that it bears (bare In and bare As)", "r²SCAN+rVV10": -0.57, "HSE06-D3(BJ)": -0.75, "rev-vdW-DF2": -0.44, "RPBE": 0.02}, {"member": "at the two atoms of one dimer (bare As and bare As)", "note": "Its own record lists a doubt. Its barrier is out of a deeper well, in which a bond has already changed. ", "r²SCAN+rVV10": -0.55, "HSE06-D3(BJ)": -0.71, "rev-vdW-DF2": -0.4, "RPBE": 0.0}], "agreement": {"margin": 0.03, "all methods but RPBE": {"on_each_member's_sign": {"agree": 2, "disagree": 0}, "on_each_pair's_order": {"agree": 0, "disagree": 0, "too_close_to_tell": 1}}, "all methods": {"on_each_member's_sign": {"agree": 0, "disagree": 0, "too_close_to_tell": 2}, "on_each_pair's_order": {"agree": 0, "disagree": 0, "too_close_to_tell": 1}}, "HSE06-D3(BJ) against r²SCAN+rVV10": {"on_each_member's_sign": {"agree": 2, "disagree": 0}, "on_each_pair's_order": {"agree": 0, "disagree": 0, "too_close_to_tell": 1}, "mean_difference": -0.17, "mean_absolute_difference_as_percent_of_the_mean_size": 30.4, "mean_absolute_difference_in_changes_between_members_as_percent_of_their_mean_size": null}, "rev-vdW-DF2 against r²SCAN+rVV10": {"on_each_member's_sign": {"agree": 2, "disagree": 0}, "on_each_pair's_order": {"agree": 0, "disagree": 0, "too_close_to_tell": 1}, "mean_difference": 0.14, "mean_absolute_difference_as_percent_of_the_mean_size": 25.0, "mean_absolute_difference_in_changes_between_members_as_percent_of_their_mean_size": null}, "RPBE against r²SCAN+rVV10": {"on_each_member's_sign": {"agree": 0, "disagree": 0, "too_close_to_tell": 2}, "on_each_pair's_order": {"agree": 0, "disagree": 0, "too_close_to_tell": 1}, "mean_difference": 0.57, "mean_absolute_difference_as_percent_of_the_mean_size": 101.8, "mean_absolute_difference_in_changes_between_members_as_percent_of_their_mean_size": null}}}, {"quantity": "the reaction energy, in eV", "methods_and_checks": ["Plane-wave PAW DFT on slabs in the DFT code, with no zero-point terms. A learned potential proposed the structures, r²SCAN+rVV10 converged them, and any other method is a single point on those. This sort of step missed our check against measurements. Against 3 measured activation energies of hydrides' and HCl's sticking on Si(001) and Ge(001), with zero-point terms added and the lowest of our mechanisms for each, r²SCAN+rVV10 was off by 0.33 eV on average (98% of their mean size), and too low in each. On the same structures the error was 0.26 eV (77%) in HSE06-D3(BJ), 0.21 eV (62%) in rev-vdW-DF2, 0.19 eV (57%) in RPBE. An apparent activation energy of sticking is only a rough measure of the saddle's energy from the gas. RPBE has no dispersion term, so can put a state that dispersion binds, as it does a large adsorbed molecule, far too high. The methods' agreement is therefore also counted without it."], "members": [{"member": "at a threefold atom at the trench's edge and the dimer atom that it bears (bare In and bare As)", "r²SCAN+rVV10": -0.85, "HSE06-D3(BJ)": -1.05, "rev-vdW-DF2": -0.66, "RPBE": -0.24}, {"member": "at the two atoms of one dimer (bare As and bare As)", "note": "Its own record lists a doubt. Its barrier is out of a deeper well, in which a bond has already changed. ", "r²SCAN+rVV10": -0.71, "HSE06-D3(BJ)": -0.92, "rev-vdW-DF2": -0.54, "RPBE": -0.04}], "agreement": {"margin": 0.03, "all methods but RPBE": {"on_each_member's_sign": {"agree": 2, "disagree": 0}, "on_each_pair's_order": {"agree": 1, "disagree": 0}}, "all methods": {"on_each_member's_sign": {"agree": 2, "disagree": 0}, "on_each_pair's_order": {"agree": 1, "disagree": 0}}, "HSE06-D3(BJ) against r²SCAN+rVV10": {"on_each_member's_sign": {"agree": 2, "disagree": 0}, "on_each_pair's_order": {"agree": 1, "disagree": 0}, "mean_difference": -0.205, "mean_absolute_difference_as_percent_of_the_mean_size": 26.3, "mean_absolute_difference_in_changes_between_members_as_percent_of_their_mean_size": 7.1}, "rev-vdW-DF2 against r²SCAN+rVV10": {"on_each_member's_sign": {"agree": 2, "disagree": 0}, "on_each_pair's_order": {"agree": 1, "disagree": 0}, "mean_difference": 0.18, "mean_absolute_difference_as_percent_of_the_mean_size": 23.1, "mean_absolute_difference_in_changes_between_members_as_percent_of_their_mean_size": 14.3}, "RPBE against r²SCAN+rVV10": {"on_each_member's_sign": {"agree": 2, "disagree": 0}, "on_each_pair's_order": {"agree": 1, "disagree": 0}, "mean_difference": 0.64, "mean_absolute_difference_as_percent_of_the_mean_size": 82.1, "mean_absolute_difference_in_changes_between_members_as_percent_of_their_mean_size": 42.9}}}]}